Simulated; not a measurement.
{"formula": "LaY3Al4O12", "space_group": "R32", "property": "relaxed structure and formation energy", "method": {"name": "r²SCAN", "program": "dft", "known_error": "On oxides and halides in our tests, it missed measured formation enthalpies by 0.07 eV per atom and volumes by 1% on average. Its competing phases and elements may have used any of our builds. Put on one zero, their energies agreed within 0.13 meV per atom in nine of ten, but about one magnetic run in fifty ended in another state."}, "notes": ["A learned potential took the relaxation's first steps, and DFT finished it. No distortion of lower symmetry was looked for, except any that an order of spins or orbitals brings, so the crystal may be unstable against one.", "The hull is built from a list of measured and predicted phases of these elements, in the same method. Most of those were relaxed by a learned potential and then loosely by DFT, which in a few left the potential's cell as it was.", "In our tests the cohesive energies of 22 transition metals missed by 0.4 eV per atom on average, and a compound carries its elements' errors in proportion.", "A label such as Y1 counts that element's sites, in the structure's order.", "The formation energy is relative to double hcp La, hcp Y (ferromagnetic in r²SCAN, unlike the real metal; the moments lower that metal by about 40 meV per Y atom), fcc Al and O₂ molecules.", "Our list of phases has no other structure of this formula, so none was compared.", "The gap in r²SCAN is typically 20 to 30% too narrow, by our tests."], "caution": "Some of these results are doubtful; see the notes after them.", "values": {"formation_energy_eV_per_atom": -3.603, "energy_above_hull_meV_per_atom": 30, "cohesive_energy_eV_per_atom": 6.84, "band_gap_eV": 5.37, "density_g_per_cm3": 5.68, "volume_Å3_per_atom": 10.32, "magnetic_order": "none", "dimensions_of_bonding": 3, "is_polar": false, "nearest_neighbours_Å": {"Al–O": 1.89, "Y–O": 2.26, "La–O": 2.39}, "neighbours": {"La": "12 O (3 at 2.39, 6 at 2.69 and 3 at 2.90 Å) [distorted LaO₁₂ cuboctahedron]", "Y1 and Y2": "9 O (3 at 2.26 to 2.27 and 6 at 2.61 to 2.65 Å) [3 more O at 3.02 to 3.03 Å]", "Al1 and Al2": "6 O at 1.89 to 1.90 Å [AlO₆ octahedron]", "O1": "2 Al at 1.89 Å (165° apart), 2 La at 2.39 and 2.90 Å and 2 Y at 2.65 Å", "O2": "2 Al at 1.89 Å (157° apart) and 3 Y (1 at 2.26 and 2 at 2.63 Å)", "O3": "2 Al at 1.90 Å (157° apart), 2 Y at 2.27 and 2.61 Å and 1 La at 2.69 Å"}, "shortest_distances_of_other_pairs_Å": {"Y–Al": 3.15, "La–Al": 3.21, "Al–Al": 3.7, "Y–Y": 3.71, "La–Y": 3.74}, "lowest_mixture_of_other_formulas": [{"formula": "YAlO3", "space_group": "Pnma", "share_of_atoms": 0.75, "formation_energy_eV_per_atom": -3.638, "structure_is_from": "the Materials Project"}, {"formula": "LaAlO3", "space_group": "R-3c", "share_of_atoms": 0.25, "formation_energy_eV_per_atom": -3.617, "structure_is_from": "the Materials Project"}], "energy_above_that_mixture_meV_per_atom": 30}, "structure": {"cell": {"a": 5.29, "c": 25.536}, "sites": [["La", "3a", 0, 0, 0], ["Y", "3b", 0, 0, 0.5], ["Y", "6c", 0, 0, 0.2491], ["Al", "6c", 0, 0, 0.1258], ["Al", "6c", 0, 0, 0.3757], ["O", "9d", 0.4523, 0, 0], ["O", "9e", 0.4273, 0, 0.5], ["O", "18f", 0.0031, 0.5731, 0.2485]], "relaxed_in": "r²SCAN", "before_relaxation": {"source": "a guess, made by putting other elements into another crystal's structure, and relaxing or resizing it with learned potentials", "space_group": "R32", "cell": {"a": 5.285, "c": 25.577}, "sites": [["La", "3a", 0, 0, 0], ["Y", "3b", 0, 0, 0.5], ["Y", "6c", 0, 0, 0.2494], ["Al", "6c", 0, 0, 0.1258], ["Al", "6c", 0, 0, 0.3756], ["O", "9d", 0.4538, 0, 0], ["O", "9e", 0.4278, 0, 0.5], ["O", "18f", 0.0031, 0.5724, 0.2485]]}}, "notes_on_the_results": {"notes": ["Through its 12 O, La shares faces with 6 Y and 8 Al, and corners with 6 La and 6 Y. Through its 9 O, Y1 shares faces with 2 Al, edges with 6 Y and 6 Al, and corners with 6 La. Through its 9 O, Y2 shares faces with 3 La and 2 Al, edges with 3 Y and 6 Al, and corners with 6 Y. Through its 6 O, Al1 shares faces with 1 La and 1 Y, edges with 6 Y, and corners with 6 Al (Al–O–Al 157°). Through its 6 O, Al2 shares faces with 3 La and 2 Y, edges with 3 Y, and corners with 6 Al (Al–O–Al 157 to 165°).", "The relaxed crystal is itself among the listed phases, one built by analogy with a form of LaPr₃Al₄O₁₂.", "No moments survive from a start with parallel spins.", "Whether the band gap is direct is left open, since the calculated cell is nearly 2 copies of a smaller one, whose bands it folds together."]}, "run_times": {"relaxation_and_ground_state": ["The learned potential PET-MAD, first guess at the structure, which DFT may not use (20 atoms): 12 s on 4 vCPUs (Intel Xeon).", "r²SCAN single point, 2 runs (20 atoms): 14 s (49 k-points, spin-polarised) and 20 s (196 k-points) on 4 vCPUs (AMD EPYC).", "r²SCAN relaxation (20 atoms, 49 k-points, 5 steps): 14 s on 4 vCPUs (AMD EPYC).", "r²SCAN single point with band energies, 3 runs (20 atoms, 49 k-points): from 12 s (bands at 7 k-points) to 19 s (bands at 35 k-points) on 4 vCPUs (AMD EPYC), summing to 44 s.", "Together these used 6.9 vCPU-minutes."]}}